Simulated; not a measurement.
{"formula": "PtSnSe", "space_group": "P2_13", "property": "infrared spectrum", "method": {"name": "r²SCAN, from the harmonic vibrations at Γ and the Born charges", "program": "dft", "known_error": "In our tests of r²SCAN on 200 measured infrared and Raman lines of 41 crystals, half of the frequencies were within 1.6% and nine in ten within 7%, soft ones worst, but no intensity was compared with a measurement."}, "notes": ["By symmetry, the optical modes are 3A + 3E, seen in Raman spectra alone; and 8T, seen in both Raman and infrared spectra.", "Only a few kinds of bond are examined in naming a mode's motion, so it may also stretch others.", "The lines are at their harmonic, transverse frequencies. Stability away from Γ wasn't calculated. Intensities are areas, averaged over directions and for a mole of the formula as it's written. A relative one has the largest as 100, and is null where symmetry forbids the line. Only the main shares of the kinetic energy are given.", "The values leave out spin–orbit coupling."], "structure": {"cell": {"a": 6.319}, "sites": [["Pt", "4a", 0.003, 0.003, 0.003], ["Sn", "4a", 0.378, 0.378, 0.378], ["Se", "4a", 0.6221, 0.6221, 0.6221]], "relaxed_in": "r²SCAN", "starting_structure": "a calculated one from the Materials Project"}, "values": {"infrared_active_lines": 8, "strongest_line_cm-1": 161, "its_intensity_km_per_mol": 299, "total_intensity_km_per_mol": 648, "highest_polar_longitudinal_frequency_cm-1": 207, "lines": [{"frequency_cm-1": 84, "symmetry": "T", "relative_intensity": 11, "raman_active": true, "kinetic_energy": "Pt 52%, Sn 33%"}, {"frequency_cm-1": 85, "symmetry": "A", "relative_intensity": null, "raman_active": true, "kinetic_energy": "Sn 52%, Pt 31%, Se 17%"}, {"frequency_cm-1": 85, "symmetry": "E", "relative_intensity": null, "raman_active": true, "kinetic_energy": "Pt 62%, Sn 31%"}, {"frequency_cm-1": 118, "symmetry": "T", "relative_intensity": 0, "raman_active": true, "kinetic_energy": "Pt 61%, Sn 35%"}, {"frequency_cm-1": 141, "symmetry": "A", "relative_intensity": null, "raman_active": true, "kinetic_energy": "Pt 68%, Sn 28%"}, {"frequency_cm-1": 142, "symmetry": "T", "relative_intensity": 43, "raman_active": true, "kinetic_energy": "Pt 59%, Sn 30%"}, {"frequency_cm-1": 153, "symmetry": "E", "relative_intensity": null, "raman_active": true, "kinetic_energy": "Se 66%, Sn 30%", "motion": "stretches Pt–Se"}, {"frequency_cm-1": 161, "symmetry": "T", "relative_intensity": 100, "raman_active": true, "kinetic_energy": "Se 52%, Sn 40%"}, {"frequency_cm-1": 186, "symmetry": "T", "relative_intensity": 5, "raman_active": true, "kinetic_energy": "Se 86%", "motion": "stretches Pt–Se"}, {"frequency_cm-1": 191, "symmetry": "A", "relative_intensity": null, "raman_active": true, "kinetic_energy": "Se 79%, Sn 20%", "motion": "stretches Sn–Se"}, {"frequency_cm-1": 193, "symmetry": "T", "relative_intensity": 18, "raman_active": true, "kinetic_energy": "Sn 67%, Pt 28%"}, {"frequency_cm-1": 194, "symmetry": "E", "relative_intensity": null, "raman_active": true, "kinetic_energy": "Sn 39%, Pt 34%, Se 27%", "motion": "stretches Pt–Se"}, {"frequency_cm-1": 198, "symmetry": "T", "relative_intensity": 39, "raman_active": true, "kinetic_energy": "Se 47%, Sn 28%, Pt 25%", "motion": "stretches Pt–Se"}, {"frequency_cm-1": 207, "symmetry": "T", "relative_intensity": 0, "raman_active": true, "kinetic_energy": "Se 60%, Sn 27%", "motion": "stretches Sn–Se"}]}, "ground_state": {"method": "r²SCAN", "program": "dft", "energy_above_hull_meV_per_atom": 7, "magnetic_order": "none"}, "notes_on_the_results": {"notes": ["The Born charges, as means over directions and each element's atoms, are −2.73 for Pt, 4.09 for Sn and −1.36 for Se. A line's dipole needn't follow from the mean Born charges, since their principal values run from −4.27 to −1.96 for Pt and from −1.83 to −0.41 for Se. A flat surface's strongest phonon polariton, at which the permittivity is −1, lies at 204 cm⁻¹, and most of its motion is that of lines of higher frequency than the one at 161 cm⁻¹.", "The remaining notes are on the crystal's structure and ground state.", "The crystal lies 7 meV per atom above another structure of this formula, one built by analogy with a form of PtGeSe, in space group Pca2_1.", "At its size, the gap in r²SCAN is typically 20 to 40% too narrow, by our tests, and can be under half the real one."]}, "run_times": {"this_property": ["r²SCAN DFPT Γ-point phonons, permittivity and Born charges with their ground state (12 atoms, 5×5×5 k-mesh, further k-points of its own for the field's response): 5.3 min on 4 vCPUs (Intel Xeon 6975P-C)."]}}